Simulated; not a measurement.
{"material": "amorphous Sc₀.₉Al₀.₁O₁.₅ on monolayer MoS₂", "family": "amorphous insulators on monolayer channels", "design": {"channel": "MoS2", "host": "Sc", "guest": "Al", "share": 0.1, "nitrogen": 0}, "what": "one periodic stack of amorphous Sc₀.₉Al₀.₁O₁.₅ and monolayer MoS₂, with two interfaces", "formula": "Al5Mo12Sc43H8O76S24", "method": "A stack is periodic, with one perfect trigonal prismatic sheet of 12 formula units between the two faces of a film of the insulator. The film was melted and quenched alone by the learned potential PET-MAD, with every mass set to 25 u, and four hydrogens on each face, which extra anions balance (two H₂O in an oxide). Restraints kept it within 21 Å, the anions apart, and each hydrogen on an anion near its face. That potential, with D3's dispersion, laid the sheet on the film and set the stack's height. Then r²SCAN+rVV10 relaxed its atoms for up to about eight steps at Γ, and r²SCAN at one other k-point lined up the sheet and the film's middle by the potentials at their atoms. The insulator's edges are medians over 6 cells of the glass alone, which PET-MAD quenched and r²SCAN relaxed. They are from PBE0 with 1/ε∞ of exact exchange, in one snapshot of PET-MAD's zero-point and 300 K vibrations. The sheet is cut from the 2H crystal, as r²SCAN+rVV10 relaxes that. Its edges are the free sheet's in HSE06, each moved as spin–orbit coupling moves r²SCAN's. The code is our DFT code, but for the crystal, the spin–orbit shifts and the glass's ε∞, which are VASP's.", "check_against_measurements": {"summary": "This method failed its check, against 20 barriers for holes by photoemission on MoS₂ and WS₂ of one or more layers. A change of insulator was 1.31 eV off (root mean square), where 0.5 was allowed and predicting no change gives 1.28. The values were 1.0 eV off, and the worst, one each of TiO₂ and ZnO, 2.5 eV. Three changes of channel on silica were 0.95 eV off, against 0.57. Six conduction edges by internal photoemission were from 0.4 eV too low to 1.4 eV too high. These figures are from before hydrogen was tethered to the anions in the melt. The channel's gap, which the barrier for electrons subtracts, is unchecked, as are the density, the permittivity and the bonds.", "properties": {}}, "caveats": ["The barriers rest on the dipoles of the film's faces, which the potential and the assumed amount of hydrogen set, and the standard errors leave that out. The potential feels no long-range field, and nothing keeps a film unpolarised. So a stack's barriers are for the film's middle, between faces whose own can differ by 2 eV. An insulator that is grown on a sheet may meet it quite differently, and its screening of the sheet's gap isn't included.", "A stack has a gap if r²SCAN gives it over 0.3 eV at its one k-point. The others are averaged in, and the mean is unsound if they are the majority.", "By our own rule, a cell is partly crystallised if its cations' strongest Bragg peak is over half a perfect crystal's. Glassy ones have 0.15 to 0.4 of it, and some lie between.", "The hybrid's gaps of these glasses can miss those of real films by about 2 eV either way. Silica's is 9.9 eV against a measured 8.9 (Afanas'ev and Stesmans, 2000).", "The quick quench leaves defects in some films, such as molecules of water, or silicon with under four anions."], "this_stack": {"electron_barrier_ev": 3.616, "hole_barrier_ev": 0.254, "r2scan_gap_at_one_k_point_ev": 1.352}, "mean_of_all_stacks": {"electron_barrier_ev": 2.825, "hole_barrier_ev": 1.046, "percent_with_a_gap": 100.0}, "partly_crystallised": false, "strongest_bragg_peak_of_the_cations": 0.299, "closest_pair_across_without_hydrogen": {"atoms": "S–O", "angstrom": 3.04}, "hydrogens_on_no_anion": 0, "quench_ps": 14.7, "structure_from_learned_potential": {"lattice_angstrom": [[11.0, 0.0, 0.0], [-5.5, 9.526, 0.0], [0.0, 0.0, 23.521]], "sites_fractional": [["Mo", 0.1815, 0.6942, 0.0611], ["S", 0.8451, 0.358, 0.996], ["S", 0.847, 0.3585, 0.1283], ["Mo", 0.3484, 0.0259, 0.0615], ["S", 0.0142, 0.6941, 0.9966], ["S", 0.0152, 0.6933, 0.1283], ["Mo", 0.1807, 0.1925, 0.0604], ["S", 0.8453, 0.857, 0.9969], ["S", 0.8464, 0.8588, 0.1286], ["Mo", 0.3476, 0.5271, 0.0598], ["S", 0.0115, 0.1922, 0.996], ["S", 0.015, 0.1936, 0.1272], ["Mo", 0.5132, 0.8584, 0.0619], ["S", 0.1791, 0.5264, 0.9945], ["S", 0.1811, 0.5278, 0.1255], ["Mo", 0.5141, 0.3577, 0.0609], ["S", 0.1808, 0.0244, 0.9957], ["S", 0.1822, 0.0286, 0.127], ["Mo", 0.6791, 0.6912, 0.0625], ["S", 0.348, 0.3588, 0.9939], ["S", 0.3473, 0.3613, 0.1251], ["Mo", 0.8457, 0.0247, 0.0623], ["S", 0.5159, 0.6942, 0.9952], ["S", 0.5114, 0.6907, 0.1279], ["Mo", 0.6791, 0.1915, 0.0622], ["S", 0.3485, 0.8597, 0.9953], ["S", 0.347, 0.8592, 0.1277], ["Mo", 0.8467, 0.5254, 0.0625], ["S", 0.5144, 0.1911, 0.9954], ["S", 0.5131, 0.1925, 0.1279], ["Mo", 0.0137, 0.8594, 0.0624], ["S", 0.6805, 0.5259, 0.9963], ["S", 0.6785, 0.524, 0.1282], ["Mo", 0.0129, 0.3596, 0.0613], ["S", 0.6798, 0.0254, 0.9961], ["S", 0.6792, 0.0251, 0.1284], ["Sc", 0.4747, 0.073, 0.3463], ["O", 0.536, 0.2864, 0.8533], ["O", 0.4982, 0.804, 0.4098], ["Sc", 0.9643, 0.0101, 0.6544], ["O", 0.9734, 0.1627, 0.2997], ["O", 0.6629, 0.079, 0.3464], ["O", 0.3468, 0.3787, 0.5406], ["O", 0.8676, 0.387, 0.3403], ["Sc", 0.8248, 0.1606, 0.739], ["Sc", 0.491, 0.0391, 0.6774], ["O", 0.3292, 0.884, 0.3125], ["Sc", 0.8716, 0.5189, 0.7116], ["O", 0.2231, 0.3117, 0.341], ["O", 0.5798, 0.2317, 0.6458], ["O", 0.8459, 0.0585, 0.4054], ["Sc", 0.9101, 0.1738, 0.5426], ["O", 0.3101, 0.4924, 0.821], ["Sc", 0.5563, 0.2373, 0.7723], ["O", 0.3987, 0.5127, 0.424], ["Sc", 0.3411, 0.6255, 0.7529], ["O", 0.4598, 0.3608, 0.7556], ["Sc", 0.3965, 0.5537, 0.578], ["Sc", 0.9608, 0.7299, 0.822], ["Sc", 0.5056, 0.4948, 0.6886], ["O", 0.8678, 0.5273, 0.6188], ["O", 0.2536, 0.5787, 0.5288], ["O", 0.8116, 0.695, 0.5281], ["Sc", 0.7334, 0.7785, 0.7296], ["O", 0.741, 0.8074, 0.3261], ["Sc", 0.7906, 0.6604, 0.6152], ["Sc", 0.1988, 0.1877, 0.525], ["Sc", 0.9989, 0.0205, 0.7933], ["Sc", 0.6779, 0.9266, 0.4592], ["O", 0.7497, 0.4243, 0.7821], ["Sc", 0.7745, 0.3049, 0.6115], ["O", 0.3384, 0.5373, 0.6645], ["O", 0.2526, 0.1984, 0.4414], ["O", 0.2718, 0.9114, 0.6479], ["Sc", 0.0997, 0.4151, 0.6643], ["O", 0.746, 0.1451, 0.4818], ["O", 0.0733, 0.253, 0.486], ["Al", 0.6496, 0.6424, 0.4941], ["O", 0.6036, 0.5455, 0.8574], ["Sc", 0.0496, 0.3755, 0.311], ["O", 0.1494, 0.6141, 0.6329], ["O", 0.7167, 0.7553, 0.4341], ["O", 0.1238, 0.9109, 0.8182], ["O", 0.0158, 0.6918, 0.7477], ["O", 0.5565, 0.709, 0.5327], ["O", 0.5776, 0.5277, 0.606], ["O", 0.7378, 0.6045, 0.6998], ["Sc", 0.2151, 0.4619, 0.4586], ["Sc", 0.877, 0.7684, 0.3733], ["Al", 0.2969, 0.763, 0.6563], ["Sc", 0.6412, 0.8958, 0.589], ["O", 0.0853, 0.9645, 0.4974], ["Sc", 0.4372, 0.3565, 0.4119], ["O", 0.806, 0.558, 0.4054], ["O", 0.8472, 0.9933, 0.7279], ["O", 0.2144, 0.6365, 0.4244], ["O", 0.1005, 0.9321, 0.2539], ["Sc", 0.4895, 0.3152, 0.5839], ["O", 0.4234, 0.6393, 0.308], ["O", 0.091, 0.2446, 0.7066], ["O", 0.6616, 0.3155, 0.5375], ["O", 0.2064, 0.211, 0.8048], ["O", 0.9316, 0.1824, 0.8101], ["Sc", 0.1039, 0.768, 0.3], ["Sc", 0.0052, 0.5609, 0.3999], ["Sc", 0.266, 0.1973, 0.7184], ["O", 0.1262, 0.5989, 0.3162], ["O", 0.4756, 0.8527, 0.6366], ["O", 0.629, 0.2715, 0.4227], ["Sc", 0.0515, 0.565, 0.5558], ["Sc", 0.7971, 0.228, 0.4021], ["Sc", 0.1964, 0.9284, 0.5723], ["O", 0.5427, 0.4748, 0.3394], ["O", 0.0774, 0.7815, 0.3855], ["O", 0.3854, 0.986, 0.4363], ["O", 0.3733, 0.0864, 0.7365], ["Sc", 0.3653, 0.4399, 0.2875], ["Al", 0.9246, 0.8793, 0.5333], ["Sc", 0.1948, 0.8889, 0.7405], ["O", 0.5364, 0.6608, 0.7427], ["Sc", 0.5613, 0.6697, 0.3709], ["O", 0.0405, 0.3613, 0.3978], ["O", 0.3201, 0.1204, 0.351], ["O", 0.3203, 0.7916, 0.732], ["O", 0.9932, 0.8641, 0.6019], ["O", 0.5821, 0.2558, 0.2934], ["O", 0.7547, 0.1035, 0.6092], ["Al", 0.7336, 0.4308, 0.4701], ["O", 0.5894, 0.4663, 0.4755], ["O", 0.9198, 0.4805, 0.4802], ["O", 0.7559, 0.8307, 0.6404], ["O", 0.8608, 0.555, 0.8812], ["O", 0.8412, 0.808, 0.8031], ["O", 0.041, 0.9944, 0.3699], ["Sc", 0.1702, 0.1159, 0.3015], ["Sc", 0.7311, 0.4573, 0.3283], ["O", 0.0484, 0.1314, 0.5871], ["O", 0.3581, 0.1211, 0.5456], ["Sc", 0.7901, 0.0055, 0.3238], ["O", 0.1845, 0.7752, 0.5284], ["Sc", 0.3465, 0.7871, 0.4817], ["Sc", 0.1189, 0.3367, 0.7894], ["O", 0.8805, 0.3384, 0.6913], ["O", 0.3673, 0.2983, 0.651], ["Sc", 0.3281, 0.7234, 0.35], ["O", 0.5282, 0.9336, 0.5193], ["O", 0.6244, 0.1038, 0.7452], ["O", 0.0001, 0.0208, 0.8867], ["O", 0.8866, 0.6545, 0.3029], ["O", 0.0917, 0.9963, 0.7138], ["O", 0.1934, 0.4305, 0.2444], ["O", 0.1325, 0.4944, 0.7437], ["O", 0.8141, 0.9531, 0.5262], ["Sc", 0.0603, 0.1784, 0.4039], ["Sc", 0.2016, 0.9904, 0.42], ["Sc", 0.3982, 0.3742, 0.833], ["O", 0.3354, 0.2567, 0.2472], ["Sc", 0.5454, 0.1224, 0.4942], ["O", 0.982, 0.3628, 0.5829], ["Al", 0.6931, 0.4488, 0.8493], ["H", 0.2142, 0.5151, 0.2245], ["H", 0.5065, 0.2602, 0.2738], ["H", 0.0194, 0.8985, 0.2296], ["H", 0.3344, 0.2397, 0.2071], ["H", 0.0864, 0.0304, 0.9017], ["H", 0.9823, 0.0867, 0.9072], ["H", 0.8693, 0.569, 0.9218], ["H", 0.6454, 0.6433, 0.8476]]}, "structure_after_r2scan": {"lattice_angstrom": [[11.0, 0.0, 0.0], [-5.5, 9.526, 0.0], [0.0, 0.0, 23.521]], "sites_fractional": [["Mo", 0.1939, 0.7338, 0.0655], ["S", 0.8598, 0.3978, 0.0011], ["S", 0.861, 0.3993, 0.1336], ["Mo", 0.3606, 0.0664, 0.0657], ["S", 0.0258, 0.7329, 0.9999], ["S", 0.0277, 0.7328, 0.1328], ["Mo", 0.1936, 0.2333, 0.0657], ["S", 0.8593, 0.8989, 0.0005], ["S", 0.8602, 0.8994, 0.1334], ["Mo", 0.3605, 0.5675, 0.0652], ["S", 0.0264, 0.2324, 0.9998], ["S", 0.0281, 0.2331, 0.1331], ["Mo", 0.527, 0.8997, 0.0663], ["S", 0.1926, 0.5661, 0.9992], ["S", 0.1945, 0.5685, 0.1316], ["Mo", 0.527, 0.3993, 0.066], ["S", 0.1929, 0.0655, 0.9993], ["S", 0.1937, 0.0666, 0.1315], ["Mo", 0.6932, 0.7328, 0.0669], ["S", 0.3607, 0.3998, 0.9989], ["S", 0.3606, 0.4021, 0.1313], ["Mo", 0.8604, 0.0663, 0.0668], ["S", 0.5283, 0.7342, 0.9996], ["S", 0.5257, 0.7325, 0.1328], ["Mo", 0.6935, 0.2324, 0.0672], ["S", 0.3613, 0.9002, 0.9993], ["S", 0.3599, 0.8999, 0.1325], ["Mo", 0.8602, 0.5657, 0.067], ["S", 0.5284, 0.2331, 0.9998], ["S", 0.5261, 0.2326, 0.1328], ["Mo", 0.0263, 0.8993, 0.0665], ["S", 0.6939, 0.5666, 0.0007], ["S", 0.6927, 0.5652, 0.1333], ["Mo", 0.0273, 0.3994, 0.0666], ["S", 0.6941, 0.0667, 0.0003], ["S", 0.6933, 0.0653, 0.1334], ["Sc", 0.4799, 0.0666, 0.3469], ["O", 0.5314, 0.2674, 0.8503], ["O", 0.4995, 0.7948, 0.4079], ["Sc", 0.9632, 0.0005, 0.6573], ["O", 0.9817, 0.1564, 0.2998], ["O", 0.6682, 0.0725, 0.3438], ["O", 0.344, 0.3675, 0.5406], ["O", 0.8695, 0.3804, 0.3392], ["Sc", 0.8238, 0.1503, 0.7359], ["Sc", 0.4906, 0.029, 0.6731], ["O", 0.3298, 0.878, 0.3131], ["Sc", 0.8688, 0.5052, 0.7078], ["O", 0.2359, 0.3026, 0.3417], ["O", 0.581, 0.229, 0.6467], ["O", 0.8473, 0.0483, 0.4043], ["Sc", 0.9072, 0.1628, 0.5414], ["O", 0.3047, 0.4717, 0.8195], ["Sc", 0.5568, 0.2258, 0.7682], ["O", 0.397, 0.5018, 0.4225], ["Sc", 0.3408, 0.6081, 0.7513], ["O", 0.4516, 0.3439, 0.7546], ["Sc", 0.3952, 0.5439, 0.5774], ["Sc", 0.9589, 0.6915, 0.8185], ["Sc", 0.5051, 0.4814, 0.6876], ["O", 0.8686, 0.5192, 0.6157], ["O", 0.254, 0.5696, 0.5274], ["O", 0.8089, 0.685, 0.5269], ["Sc", 0.7347, 0.7639, 0.7319], ["O", 0.7429, 0.7986, 0.3249], ["Sc", 0.7888, 0.6512, 0.6142], ["Sc", 0.1949, 0.1763, 0.5258], ["Sc", 0.0096, 0.9826, 0.7958], ["Sc", 0.6775, 0.9146, 0.458], ["O", 0.7495, 0.4243, 0.7812], ["Sc", 0.7715, 0.2952, 0.6091], ["O", 0.3391, 0.523, 0.6645], ["O", 0.2477, 0.1856, 0.442], ["O", 0.2688, 0.8959, 0.6473], ["Sc", 0.0962, 0.3994, 0.6619], ["O", 0.7456, 0.133, 0.4806], ["O", 0.0706, 0.242, 0.4855], ["Al", 0.6464, 0.6283, 0.4924], ["O", 0.5891, 0.5219, 0.8613], ["Sc", 0.0458, 0.3677, 0.309], ["O", 0.1492, 0.5988, 0.6308], ["O", 0.7153, 0.7436, 0.433], ["O", 0.1194, 0.8811, 0.8187], ["O", 0.0188, 0.6757, 0.7421], ["O", 0.5552, 0.697, 0.5311], ["O", 0.5751, 0.5174, 0.6047], ["O", 0.7357, 0.5914, 0.6975], ["Sc", 0.2148, 0.4516, 0.4576], ["Sc", 0.8771, 0.7595, 0.3728], ["Al", 0.2949, 0.748, 0.6547], ["Sc", 0.6414, 0.8837, 0.5885], ["O", 0.0837, 0.9537, 0.4974], ["Sc", 0.4248, 0.3384, 0.4057], ["O", 0.8044, 0.5477, 0.4035], ["O", 0.855, 0.9808, 0.7372], ["O", 0.214, 0.6266, 0.4233], ["O", 0.1036, 0.9249, 0.2525], ["Sc", 0.4877, 0.3051, 0.5817], ["O", 0.4221, 0.6296, 0.3064], ["O", 0.0783, 0.2246, 0.7049], ["O", 0.6589, 0.3037, 0.5357], ["O", 0.1927, 0.1876, 0.8048], ["O", 0.9116, 0.2232, 0.8097], ["Sc", 0.1067, 0.7601, 0.2996], ["Sc", 0.0041, 0.5521, 0.3988], ["Sc", 0.263, 0.1831, 0.717], ["O", 0.1276, 0.5906, 0.3145], ["O", 0.4717, 0.8382, 0.6335], ["O", 0.6286, 0.2571, 0.4209], ["Sc", 0.048, 0.5542, 0.5548], ["Sc", 0.7988, 0.2188, 0.4013], ["Sc", 0.193, 0.9166, 0.5719], ["O", 0.5437, 0.4675, 0.336], ["O", 0.0772, 0.7713, 0.385], ["O", 0.3846, 0.9737, 0.436], ["O", 0.3724, 0.0739, 0.7342], ["Sc", 0.3681, 0.4328, 0.2853], ["Al", 0.9229, 0.8687, 0.533], ["Sc", 0.1985, 0.8723, 0.7388], ["O", 0.5374, 0.6455, 0.7431], ["Sc", 0.5611, 0.659, 0.3696], ["O", 0.0432, 0.351, 0.3951], ["O", 0.3274, 0.1181, 0.3528], ["O", 0.3206, 0.7752, 0.7302], ["O", 0.99, 0.8532, 0.6017], ["O", 0.5833, 0.2479, 0.2922], ["O", 0.7478, 0.0922, 0.6085], ["Al", 0.7295, 0.4179, 0.4676], ["O", 0.5856, 0.4527, 0.473], ["O", 0.9156, 0.4664, 0.4779], ["O", 0.757, 0.8246, 0.6433], ["O", 0.849, 0.5334, 0.8833], ["O", 0.8436, 0.7745, 0.8042], ["O", 0.0443, 0.9849, 0.3683], ["Sc", 0.1747, 0.1082, 0.3016], ["Sc", 0.7322, 0.4509, 0.326], ["O", 0.0429, 0.1185, 0.5876], ["O", 0.3563, 0.1085, 0.5455], ["Sc", 0.795, 0.9975, 0.3227], ["O", 0.1832, 0.7643, 0.5282], ["Sc", 0.3453, 0.7734, 0.4821], ["Sc", 0.1102, 0.3229, 0.788], ["O", 0.8789, 0.3281, 0.688], ["O", 0.3645, 0.2832, 0.6497], ["Sc", 0.3298, 0.7156, 0.3497], ["O", 0.5292, 0.9217, 0.5178], ["O", 0.6224, 0.0923, 0.7401], ["O", 0.9164, 0.0339, 0.8699], ["O", 0.8895, 0.6474, 0.3014], ["O", 0.0925, 0.979, 0.7143], ["O", 0.1941, 0.4264, 0.2425], ["O", 0.1338, 0.4802, 0.7406], ["O", 0.8122, 0.9418, 0.526], ["Sc", 0.0606, 0.1692, 0.4031], ["Sc", 0.2022, 0.9798, 0.4201], ["Sc", 0.3875, 0.3506, 0.832], ["O", 0.3361, 0.2493, 0.2451], ["Sc", 0.5447, 0.1098, 0.4929], ["O", 0.9786, 0.3513, 0.5807], ["Al", 0.6841, 0.4326, 0.8484], ["H", 0.2231, 0.5237, 0.2356], ["H", 0.5057, 0.2518, 0.2743], ["H", 0.0074, 0.8841, 0.2398], ["H", 0.3347, 0.222, 0.2062], ["H", 0.9514, 0.0662, 0.907], ["H", 0.903, 0.1121, 0.8528], ["H", 0.853, 0.5544, 0.9231], ["H", 0.6288, 0.6193, 0.8513]]}, "definitions": "The barrier for holes is the channel's valence edge less the insulator's, and that for electrons is the insulator's conduction edge less the channel's. By our own rule, the glass's valence edge passes over one filled level for every 20 anions, which in oxides usually puts it 0.2 to 0.7 eV under the highest, and with nitrogen can put it further. Its conduction edge passes over up to as many empty levels that are spread over fewer than ten atoms.", "run_times": ["r²SCAN and HSE06 on the channel in our DFT code, 2 runs (3 to 12 atoms): 8 to 30 s each on 16 vCPUs (AMD EPYC, Intel Xeon).", "melt, quench and vibrations of the glass with PET-MAD, 6 runs (105 atoms): 1,690 to 1,758 s each on 4 vCPUs (AMD EPYC).", "r²SCAN relaxation of the glass in our DFT code, 6 runs (105 atoms): 90 to 302 s each on 16 vCPUs (AMD EPYC, Intel Xeon).", "levels of the glass in our DFT code, once with HSE06 and twice with dielectric-dependent PBE0, 6 runs (105 atoms): 228 to 776 s each on 16 vCPUs (AMD EPYC, Intel Xeon).", "melt and quench of the film with PET-MAD, 16 runs (132 atoms): 1,525 to 1,993 s each on 4 vCPUs (AMD EPYC).", "relaxation of the sheet on the film with PET-MAD and D3, 16 runs (168 atoms): 398 to 735 s each on 4 vCPUs (AMD EPYC).", "r²SCAN+rVV10 relaxation of the stack in our DFT code, 16 runs (168 atoms): 62 to 226 s each on 16 vCPUs (AMD EPYC, Intel Xeon)."]}